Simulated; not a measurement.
{"series": "Loss of X from Hf(OH)2X2 as a radical, in the gas", "what_changes": "the ligand X", "about": "These values are gathered from the members' own records, and the series may have further members that aren't given here. A pair of members is compared in the methods that have both. The methods disagree on it if two put it in opposite orders, each by more than any stated margin, and it's otherwise too close to tell if one is within that margin. Signs are counted likewise. A percentage is null where the mean size is within the margin. Agreement between methods doesn't show that they're right.", "quantities": [{"quantity": "the reaction's enthalpy at 298 K, in kJ/mol", "methods_and_checks": ["Single points, in Gaussian bases, on PBE0-D3(BJ) structures, with shared vibrational and spin–orbit terms. CCSD(T) is in a triple-zeta basis, with MP2's correction to quadruple zeta. A member may never have been made. The check that follows covers only the members that are marked as within it. On 30 measured transition metals' bond enthalpies (nearly all to F, Cl or methyl, and none of them to Zr or Hf), ωB97M-V is off by a mean of 18 kJ/mol (4.8%), and passes the marks that were set beforehand."], "members": [{"member": "HfF2(OH)2 (X = F)", "ωB97M-V": 665.8, "PBE0-D3(BJ)": 648.2, "r²SCAN-D4": 660.8, "ωB97M(2)": 659.5, "CCSD(T)": 671.9}, {"member": "HfCl2(OH)2 (X = Cl)", "ωB97M-V": 513.9, "PBE0-D3(BJ)": 505.7, "r²SCAN-D4": 510.9, "ωB97M(2)": 509.1, "CCSD(T)": 509.3}, {"member": "Hf(NMe2)2(OH)2 (X = NMe2, dimethylamido)", "ωB97M-V": 376.2, "PBE0-D3(BJ)": 358.1, "r²SCAN-D4": 347.9, "ωB97M(2)": 379.5, "CCSD(T)": 380.6}], "agreement": {"margin": 4.0, "all methods": {"on_each_member's_sign": {"agree": 3, "disagree": 0}, "on_each_pair's_order": {"agree": 3, "disagree": 0}}, "PBE0-D3(BJ) against ωB97M-V": {"on_each_member's_sign": {"agree": 3, "disagree": 0}, "on_each_pair's_order": {"agree": 3, "disagree": 0}, "mean_difference": -14.6, "mean_absolute_difference_as_percent_of_the_mean_size": 2.8, "mean_absolute_difference_in_changes_between_members_as_percent_of_their_mean_size": 3.4}, "r²SCAN-D4 against ωB97M-V": {"on_each_member's_sign": {"agree": 3, "disagree": 0}, "on_each_pair's_order": {"agree": 3, "disagree": 0}, "mean_difference": -12.1, "mean_absolute_difference_as_percent_of_the_mean_size": 2.3, "mean_absolute_difference_in_changes_between_members_as_percent_of_their_mean_size": 8.7}, "ωB97M(2) against ωB97M-V": {"on_each_member's_sign": {"agree": 3, "disagree": 0}, "on_each_pair's_order": {"agree": 3, "disagree": 0}, "mean_difference": -2.6, "mean_absolute_difference_as_percent_of_the_mean_size": 0.9, "mean_absolute_difference_in_changes_between_members_as_percent_of_their_mean_size": 3.3}, "CCSD(T) against ωB97M-V": {"on_each_member's_sign": {"agree": 3, "disagree": 0}, "on_each_pair's_order": {"agree": 3, "disagree": 0}, "mean_difference": 1.97, "mean_absolute_difference_as_percent_of_the_mean_size": 1.0, "mean_absolute_difference_in_changes_between_members_as_percent_of_their_mean_size": 3.7}}}, {"quantity": "the length of the bond that breaks, in Å", "methods_and_checks": ["Relaxed in PBE0-D3(BJ), in the DFT code. On 33 measured gas-phase bond lengths, PBE0-D3(BJ) is off by a mean of 0.009 Å (0.5%), and passes the marks that were set beforehand."], "members": [{"member": "HfF2(OH)2 (X = F)", "PBE0-D3(BJ)": 1.904}, {"member": "HfCl2(OH)2 (X = Cl)", "PBE0-D3(BJ)": 2.341}, {"member": "Hf(NMe2)2(OH)2 (X = NMe2, dimethylamido)", "PBE0-D3(BJ)": 2.031}]}]}